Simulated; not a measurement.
{"formula": "MgNi2Si2", "space_group": "I4/mmm", "property": "plasma frequency and Fermi velocity", "method": {"name": "r²SCAN", "program": "The DFT code and BoltzTraP2 26.3.1", "known_error": "In our tests on 28 metals, its plasma frequencies missed the measured ones by 13% in the median and were mostly too high, most of all in the magnets Fe and FeSn, at 1.7 and 2.6 times the measured."}, "notes": ["BoltzTraP2 interpolated the bands from 264 irreducible k-points. The sums over the Fermi surface are at 300 K, without spin–orbit coupling. The plasma frequency is Drude's, unscreened. All electrons are taken to have one mean free path λ, which isn't calculated. Correlations that make electrons heavier are left out."], "structure": {"cell": {"a": 3.812, "c": 9.521}, "sites": [["Mg", "2a", 0, 0, 0], ["Ni", "4d", 0, 0.5, 0.25], ["Si", "4e", 0, 0, 0.378]], "relaxed_in": "r²SCAN", "starting_structure": "a calculated one from the Open Quantum Materials Database"}, "values": {"plasma_frequency_eV": 5.42, "rms_fermi_velocity_1e5_m_per_s": 5.76, "resistivity_times_mean_free_path_1e-16_ohm_m2": 10.0, "lowest_plasma_frequency_eV": 5.37, "highest_plasma_frequency_eV": 5.53, "resistivity_times_mean_free_path_along_best_axis_1e-16_ohm_m2": 9.72, "resistivity_times_mean_free_path_along_worst_axis_1e-16_ohm_m2": 10.7}, "ground_state": {"method": "r²SCAN", "program": "dft", "energy_above_hull_meV_per_atom": 52, "magnetic_order": "none"}, "notes_on_the_results": {"notes": ["The plasma frequency is 5.37 eV in the ab plane and 5.53 along c, with a root mean square of 5.42. On their own k-mesh, these sums have 0.47 states per eV and atom at the Fermi level.", "The resistivity times λ is 9.72 × 10⁻¹⁶ Ω m² in the ab plane and 10.7 along c, with a harmonic mean of 10.0.", "The remaining notes are on the crystal's structure and ground state.", "Another structure of this formula, one from Alexandria in space group Cmcm, lies 6 meV per atom below the crystal."]}, "run_times": {"this_property": ["r²SCAN single point with band energies, 3 runs (5 atoms, 600 k-points): from 14 s (bands at 108 k-points) to 20 s (bands at 264 k-points) on 4 vCPUs (Intel Xeon), summing to 49 s.", "BoltzTraP2, band interpolation and Boltzmann transport, 2 runs (5 atoms, 4 bands): 7 s (108 irreducible k-points) and 7 s (264 irreducible k-points) on 4 vCPUs (AMD EPYC).", "Together these used 4.2 vCPU-minutes."]}}